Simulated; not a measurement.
{"formula": "Cr2Te2Se", "space_group": "R-3m", "property": "relaxed structure and formation energy", "method": {"name": "r²SCAN+rVV10", "program": "dft", "known_error": "On layered crystals in our tests, it missed measured formation enthalpies by 0.08 eV per atom and volumes by 1.9% on average. Its competing phases and elements may have used any of our builds. Put on one zero, their energies agreed within 0.13 meV per atom in nine of ten, but about one magnetic run in fifty ended in another state."}, "notes": ["A learned potential took the relaxation's first steps, and DFT finished it. No distortion of lower symmetry was looked for, except any that an order of spins or orbitals brings, so the crystal may be unstable against one.", "The values with spin–orbit coupling rest on a further run, with no atom moved and the spins started along c. All the others leave it out.", "The hull is built from a list of measured and predicted phases of these elements, in the same method. Most of those were relaxed by a learned potential and then loosely by DFT, which in a few left the potential's cell as it was.", "In our tests the cohesive energies of 22 transition metals missed by 0.4 eV per atom on average, and a compound carries its elements' errors in proportion.", "Our list of phases has no other structure of this formula, so none was compared.", "Without a U, the gap in r²SCAN+rVV10 of a compound with moments on an open d shell can be several times too narrow.", "With spin–orbit coupling a gap in r²SCAN+rVV10 is usually too narrow, so it needn't be nearer the real one than the gap without.", "r²SCAN+rVV10 can choose the wrong magnetic order, or give one to a crystal that really has none."], "structure": {"cell": {"a": 3.802, "c": 28.429}, "sites": [["Cr", "6c", 0, 0, 0.3864], ["Te", "6c", 0, 0, 0.2259], ["Se", "3a", 0, 0, 0]], "relaxed_in": "r²SCAN+rVV10", "before_relaxation": {"source": "a calculated one from the Alexandria database", "space_group": "R-3m", "cell": {"a": 3.791, "c": 29.806}, "sites": [["Cr", "6c", 0, 0, 0.3861], ["Te", "6c", 0, 0, 0.2287], ["Se", "3a", 0, 0, 0]]}}, "values": {"formation_energy_eV_per_atom": -0.529, "energy_above_hull_meV_per_atom": 52, "cohesive_energy_eV_per_atom": 3.57, "band_gap_eV": 0.48, "gap_is_direct": false, "least_direct_gap_eV": 1.13, "density_g_per_cm3": 6.13, "volume_Å3_per_atom": 23.73, "magnetic_order": "antiferromagnetic", "kind_of_order_is_decided_in_this_method": true, "net_moment_μB_per_formula_unit": 0.0, "formation_energy_with_spin_orbit_eV_per_atom": -0.525, "band_gap_with_spin_orbit_eV": 0.26, "dimensions_of_bonding": 2, "is_polar": false, "nearest_neighbours_Å": {"Cr–Se": 2.66, "Cr–Te": 2.68}, "neighbours": {"Cr": "3 Se at 2.66 Å and 3 Te at 2.68 Å [CrSe₃Te₃ octahedron]", "Te": "3 Cr at 2.68 Å", "Se": "6 Cr at 2.66 Å"}, "shortest_distances_of_other_pairs_Å": {"Cr–Cr": 3.73}, "lowest_mixture_of_other_formulas": [{"formula": "Cr2Te3", "space_group": "P-31c", "share_of_atoms": 0.667, "formation_energy_eV_per_atom": -0.454, "structure_is_from": "the Materials Project"}, {"formula": "Cr2Se3", "space_group": "R-3", "share_of_atoms": 0.333, "formation_energy_eV_per_atom": -0.834, "structure_is_from": "the Materials Project"}], "energy_above_that_mixture_meV_per_atom": 52}, "notes_on_the_results": {"notes": ["Through its 3 Te and 3 Se, Cr shares edges with 9 Cr, and corners with 3 Cr (Cr–Se–Cr 180°).", "The strongest bonds, judged by their lengths, form layers, and the shortest contact between those is Te–Te at 4.02 Å.", "The formation energy is relative to antiferromagnetic bcc Cr, trigonal Te and trigonal Se.", "The band gap is indirect, from a point near k = (0.06, 0.01, 0) to a point near k = (0.25, 0.25, 0). The least direct gap lies at a point near k = (0, 0.2, 0.82). Here k is in the reciprocal axes of the conventional cell."]}, "run_times": {"relaxation_and_ground_state": ["The learned potential PET-OMat, first guess at the structure, which DFT may not use (5 atoms): 7 s on 4 vCPUs (Intel Xeon).", "r²SCAN+rVV10 single point, 6 runs (spin-polarised): from 9 s (5 atoms, 392 k-points, light settings) to 13 s (10 atoms, 169 k-points, light settings) on 4 vCPUs (AMD EPYC), summing to 70 s.", "r²SCAN+rVV10 single point, 4 runs (10 atoms, 196 k-points, spin-polarised, light settings): 10 to 12 s each on 16 vCPUs (AMD EPYC), summing to 42 s.", "r²SCAN+rVV10 relaxation, 4 runs (spin-polarised): from 6 s (5 atoms, 784 k-points, 3 steps) to 19 s (10 atoms, 100 k-points, 7 steps) on 16 vCPUs (AMD EPYC), summing to 47 s.", "r²SCAN+rVV10 relaxation (5 atoms, 169 k-points, spin-polarised, 6 steps): 26 s on 4 vCPUs (AMD EPYC).", "r²SCAN+rVV10 single point with band energies (5 atoms, 432 k-points, bands at 127 k-points, spin-polarised): 10 s on 16 vCPUs (AMD EPYC).", "r²SCAN+rVV10 single point with band energies, 3 runs (5 atoms, spin-polarised): from 10 s (98 k-points, bands at 13 k-points) to 24 s (432 k-points, bands at 45 k-points) on 4 vCPUs (AMD EPYC), summing to 55 s.", "r²SCAN+rVV10+SOC single point with band energies (5 atoms, 98 k-points, bands at 13 k-points): 22 s on 4 vCPUs (AMD EPYC).", "r²SCAN+rVV10+SOC single point with band energies (5 atoms, 98 k-points, with a search for the band edges over many further k-points): 10 s on 16 vCPUs (AMD EPYC).", "Together these used 41 vCPU-minutes."]}}